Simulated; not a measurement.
{"formula": "Ba2ZnP2", "space_group": "Cmc2_1", "property": "band gap", "method": {"name": "HSE06, without phonons or spin–orbit coupling, but for the values that name the coupling", "program": "dft", "known_error": "In our tests on 27 semiconductors to which it gave under 1 eV, HSE06 missed the measured gap by 0.2 eV on average."}, "notes": ["HSE06's band edges were sought on its k-mesh, at points where the ground state's bands lie at or near their edges, and where its own levels pointed to a narrower gap. So a place that symmetry doesn't fix is usually taken from those bands, and is only rough.", "Coordinates of k are in the reciprocal axes of the conventional cell."], "values": {"band_gap_eV": 0.66, "gap_type": "indirect", "valence_top_at": "Γ", "conduction_bottom_at": "near k = (0.45, 1, 0)", "least_direct_gap_eV": 1.12, "least_direct_gap_at": "Γ", "band_gap_with_spin_orbit_eV": 0.65}, "structure": {"cell": {"a": 4.266, "b": 17.926, "c": 7.732}, "sites": [["Ba", "4a", 0, 0.0306, 0], ["Ba", "4a", 0, 0.2094, 0.3133], ["Zn", "4a", 0, 0.3827, 0.0971], ["P", "4a", 0, 0.1599, 0.7154], ["P", "4a", 0, 0.4253, 0.8046]], "relaxed_in": "r²SCAN+rVV10", "starting_structure": "a calculated one from the Open Quantum Materials Database"}, "ground_state": {"method": "r²SCAN+rVV10", "program": "dft", "energy_above_hull_meV_per_atom": 31, "band_gap_eV": 0.27, "magnetic_order": "none"}, "notes_on_the_results": {"notes": ["The gap with spin–orbit coupling is HSE06's, less the 0.01 eV that the coupling takes from the gap in r²SCAN on this structure.", "The remaining notes are on the crystal's structure and ground state.", "The crystal lies 31 meV per atom above another structure of this formula, one built by analogy with a form of Ba₂ZnAs₂, in space group Ibam."]}, "run_times": {"this_property": ["HSE06 single point with band energies (10 atoms, 80 k-points, bands at 1 k-point): 25 s on 16 vCPUs (AMD EPYC).", "r²SCAN single point, 2 runs (10 atoms): 12 s (36 k-points) and 17 s (160 k-points) on 4 vCPUs (AMD EPYC).", "r²SCAN single point with band energies (10 atoms, 80 k-points, bands at 96 k-points): 14 s on 16 vCPUs (AMD EPYC).", "r²SCAN single point with band energies, 2 runs (10 atoms, 80 k-points): 14 s (bands at 10 k-points) and 18 s (bands at 17 k-points) on 4 vCPUs (AMD EPYC).", "r²SCAN+SOC single point with band energies (10 atoms, 60 k-points, with a search for the band edges over many further k-points): 38 s on 16 vCPUs (AMD EPYC).", "Together these used 25 vCPU-minutes.", "Of these, the runs added for a study of the band edges with spin–orbit coupling (methods run: r²SCAN, r²SCAN+SOC) used 18 vCPU-minutes.", "A calculation may also rest on runs that weren't added for it."]}}